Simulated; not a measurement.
{"formula": "SrTaF7", "space_group": "P2_1/m", "property": "point defect", "of": {"defect": "F vacancy", "site": ["F", "2e", 0.649, 0.25, 0.0514]}, "method": {"name": "DD-RSH-CAM supercell at one k-point, with the atoms held where r²SCAN left them after a search in PBEsol, and corrected for its size", "program": "VASP 6.6.1, with our DFT code for the band gap and the permittivities, and pydefect 0.10.1 for the correction", "known_error": "Seven anion vacancies' levels were 0.2 eV from measured ones on average."}, "notes": ["Charges from +1 to −1 were calculated, in a supercell of 72 atoms whose images lie 9.9 Å apart. There, at one mean-value k-point, away from Γ, VASP relaxed eight defect structures with PBEsol, and then, with r²SCAN, the best at each charge that the defect held. A relaxation stops, often at its first step in the second functional, once it is predicted to gain under 4 meV more in the first or 8 meV in the second, and that gain is counted. One that runs out of steps may have up to 50 meV left. The size correction (after Kumagai and Oba) uses a static permittivity of 7.7 to 8.6 by axis. Of three sites it is on the one that is lowest at a charge of +1, by 0.12 and 0.37 eV in PBEsol. Its other charges were started only there, and on another site its levels may differ. Of the five sites that F has, only three were calculated.", "The remaining notes are on the crystal's structure and ground state.", "The gap of a halide in r²SCAN is typically 25 to 35% too narrow, by our tests."], "caution": "Some of these results are doubtful; see the notes after them.", "structure": {"cell": {"a": 4.875, "b": 7.218, "c": 6.718, "beta": 94.29}, "sites": [["Sr", "2e", 0.031, 0.25, 0.3169], ["Ta", "2e", 0.4644, 0.25, 0.7817], ["F", "2e", 0.1671, 0.25, 0.9542], ["F", "2e", 0.5837, 0.25, 0.5053], ["F", "2e", 0.649, 0.25, 0.0514], ["F", "4f", 0.1923, 0.0758, 0.6412], ["F", "4f", 0.3239, 0.5264, 0.2155]], "relaxed_in": "r²SCAN", "starting_structure": "a calculated one from the Materials Project"}, "values": {"stable_charges": null, "transition_levels": null}, "ground_state": {"method": "r²SCAN", "program": "our DFT code", "energy_above_hull_meV_per_atom": 0, "magnetic_order": "none"}, "notes_on_the_results": {"notes": ["VASP then ran DD-RSH-CAM on three of the defect's structures and on the perfect cell, with the atoms held. Those are the states that were stable in r²SCAN or might become so, and the hybrid hasn't tested any other charge. The valence-band top is the perfect cell's highest level, moved by r²SCAN's step from its k-point to the true top, and the gap of 11.7 eV is DD-RSH-CAM's by our DFT code. These values leave out spin–orbit coupling, which narrows the ground state's gap by 0.04 eV. DD-RSH-CAM's share of exact exchange falls from 100% at short range to 42% at long range, which is the inverse of the crystal's electronic permittivity, and is half way between at 0.3 Å. Where a band edge is made of d levels whose shell isn't full, DD-RSH-CAM's gap can be far too wide: by 1 to 3 eV in the monoxides from MnO to NiO (Liu et al., 2020, J. Phys.: Condens. Matter 32, 015502). In our tests it is 0.7 eV too wide in TiO₂, whose shell is empty, and in LiCoO₂, whose cobalt has no moment, it is 6.5 eV where HSE06 gives 4.2.", "Its levels in DD-RSH-CAM aren't settled, since not every run finished soundly.", "Counting from the valence-band top, the study from r²SCAN's energies, in HSE06's gap of 7.8 eV, has (+1/0) at 6.43 eV. That puts (+1/0) 1.42 eV below HSE06's conduction-band bottom.", "These further numbers aren't settled. By DD-RSH-CAM's own states, at +1 and 0, (+1/0) lies 2.94 eV below the conduction-band bottom."]}, "run_times": {"this_property": ["Our DFT code, r²SCAN DFPT permittivity and Born charges with their ground state (18 atoms, 40 k-points, further k-points of its own for the field's response): 9 s on 16 vCPUs (AMD EPYC).", "Our DFT code, RPA@r²SCAN dielectric matrix at one q-point with its ground state (18 atoms, 2 k-points, 983 empty bands, 150 eV screening cutoff): 18 s on 16 vCPUs (AMD EPYC).", "Our DFT code, DD-RSH-CAM single point (18 atoms, 24 k-points): 42 s on 16 vCPUs (AMD EPYC).", "Our DFT code, DD-RSH-CAM's screened stand-in single point with band energies (18 atoms, 24 k-points, bands at 2 k-points): 60 s on 16 vCPUs (AMD EPYC).", "Our DFT code, r²SCAN single point (18 atoms, 40 k-points): 8 s on 4 vCPUs (AMD EPYC).", "Our DFT code, HSE06 single point with band energies (18 atoms, 24 k-points, bands at 2 k-points): 48 s on 16 vCPUs (AMD EPYC).", "Our DFT code, r²SCAN single point with band energies (18 atoms, 72 k-points, bands at 4 k-points): 11 s on 4 vCPUs (AMD EPYC).", "Our DFT code, r²SCAN DFPT Γ-point phonons, permittivity and Born charges with their ground state (18 atoms, 40 k-points, further k-points of its own for the field's response): 30 s on 16 vCPUs (AMD EPYC).", "pydefect, finite-size charge corrections, 9 runs: 2 to 3 s each on 4 vCPUs, summing to 21 s.", "Its runs, timed or not, include those on the perfect crystal, and the semilocal search for the defect's structures."]}}